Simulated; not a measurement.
{"formula": "SrAgScSe2S", "space_group": "Cmcm", "property": "refractive index and optical absorption", "method": {"name": "r²SCAN by independent particles, moved to HSE06's gap, without excitons, local fields, phonons or spin–orbit coupling", "program": "dft", "known_error": "In our tests on 54 crystals with direct gaps over 1.2 eV, it missed the refractive index measured below the gap by 3% on average, while Abbe numbers were about a quarter too high, and absorption near the edge was often only half the measured."}, "notes": ["The onsets share the error of HSE06's gap. In our tests on 80 compounds of Cu or Ag, HSE06 missed the measured gap by 0.35 eV on average, and was usually too narrow.", "The remaining notes are on the crystal's structure and ground state.", "r²SCAN puts Cu's and Ag's filled d levels too high, so such a compound's gap is typically 0.6 to 1.1 eV too narrow, and can close."], "structure": {"cell": {"a": 4.052, "b": 13.466, "c": 10.151}, "sites": [["Ag", "4c", 0, 0.4721, 0.25], ["Sr", "4c", 0, 0.744, 0.25], ["Sc", "4a", 0, 0, 0], ["Se", "8f", 0, 0.3619, 0.0443], ["S", "4c", 0, 0.0802, 0.25]], "relaxed_in": "r²SCAN", "starting_structure": "a calculated one from the Open Quantum Materials Database"}, "values": {"refractive_index_at_long_wavelengths": 2.63, "electronic_permittivity": 6.93, "refractive_index_at_589_nm": 2.91, "refractive_index_at_589_nm_by_polarisation": {"along a": 3.01, "along b": 2.84, "along c": 2.88}, "birefringence_at_long_wavelengths": 0.086, "birefringence_at_589_nm": 0.175, "abbe_number": null, "onset_of_direct_absorption_at_1_per_μm_eV": 2.29, "onset_above_band_gap_eV": 0.38, "onset_of_direct_absorption_at_10_per_μm_eV": 3.09, "direct_absorption_at_589_nm_per_μm": 0, "efficiency_of_an_ideal_solar_cell_0.5_μm_thick_by_direct_absorption_percent": 13.2}, "ground_state": {"method": "r²SCAN", "program": "dft", "energy_above_hull_meV_per_atom": 68, "magnetic_order": "none"}, "notes_on_the_results": {"notes": ["Every transition is moved up by 0.68 eV, which makes the least direct gap 2.24 eV, as in HSE06. The band gap in HSE06 is 1.91 eV, and without phonons nothing is absorbed between the two.", "The transition across r²SCAN's least direct gap, at Γ, is weak: its Kane energy 2|p|²/m is 0.35 eV, as a mean over polarisations (1.0 along a, 0.00 along b and 0.00 along c). The first transition at that point whose mean Kane energy is 1 eV or more lies 0.86 eV higher.", "Some polarisation reaches 1 per μm at 2.25 eV, and at 2.46 eV all of them do, a spread of 0.21 eV. By axis, it is first reached at 2.25 eV along a, 2.46 eV along b and 2.43 eV along c.", "Up to 9 eV, the mean ε₂, smoothed by 0.1 eV, has peaks of 8.0 at 3.6 eV, 9.0 at 5.6 eV and 7.2 at 7.1 eV.", "The mean index rises by 0.2523 from 656 to 486 nm, for an Abbe number of 7.6, which doesn't count, since the crystal absorbs at or near those wavelengths.", "Sunlight (AM1.5G) offers 16.6 mA/cm² above the band gap of 1.91 eV, of which a film 500 nm thick on a mirror, with no reflection at its front, absorbs 8.9 by direct transitions. With only the radiative loss of a perfect absorber with that gap, a film's efficiency would be 13.2%. With so indirect a gap a real film also absorbs with a phonon's help, as silicon does, and could be far more efficient."]}, "run_times": {"this_property": ["HSE06 single point with band energies (12 atoms, 81 k-points, bands at 6 k-points): 42 s on 16 vCPUs (AMD EPYC).", "r²SCAN single point with independent-particle optics, 2 runs (12 atoms, 81 k-points): 19 s (1 k-point for the optics, 41 empty bands) and 8.1 min (72 empty bands, k·p interpolation between the k-points) on 4 vCPUs (AMD EPYC).", "Together these used 45 vCPU-minutes."]}}